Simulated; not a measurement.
{"series": "The cleavage of WC-type MoP", "what_changes": "the plane", "about": "These values are gathered from the members' own records, and the series may have further members that aren't given here. A pair of members is compared in the methods that have both. The methods disagree on it if two put it in opposite orders, each by more than any stated margin, and it's otherwise too close to tell if one is within that margin. Signs are counted likewise. A percentage is null where the mean size is within the margin. Agreement between methods doesn't show that they're right.", "quantities": [{"quantity": "the lowest relaxed work of separation, in J/m²", "methods_and_checks": ["The work of separation is the energy to part the crystal at a cut, per unit area, and so is the sum of the two new faces' energies. The rigid one moves the two sides apart with no atom relaxed, and the traction is its slope with the opening. r²SCAN relaxed a member in VASP 6.6.1 (a patched build), and any other functional is a single point on its structures, strained to its own lattice but for HSE06 and r²SCAN+rVV10. The main method missed its check against published measurements, most of them taken from abstracts or at second hand: Griffith's toughness was off by 64% (1.3 MPa√m) at the median of 12 measured planes of metallic crystals, and too low in 9, as plastic flow adds to the real one, and the order was right in 60% of the pairs whose measurements differ by over 30%. The plane of lowest toughness was one that is seen to cleave most readily in 36 of 47 crystals."], "members": [{"member": "(0 0 0 1)", "r2SCAN": 4.95, "PBEsol": 5.34, "RPBE": 4.12, "r2SCAN+rVV10": 5.57}, {"member": "(1 0 -1 0)", "note": "From either of two starts, a single point for PBEsol's value kept under half the moments of the state that it repeats, so it may be another magnetic state's. From either of two starts, a single point for RPBE's value kept under half the moments of the state that it repeats, so it may be another magnetic state's. r²SCAN gave the host's atoms at the faces moments of up to 0.22 μB, though the crystal isn't a magnet. It tends to overstate metals' magnetism. ", "r2SCAN": 4.04, "PBEsol": 4.31, "RPBE": 3.32, "r2SCAN+rVV10": 4.6}, {"member": "(1 0 -1 1)", "note": "From either of two starts, a single point for PBEsol's value kept under half the moments of the state that it repeats, so it may be another magnetic state's. r²SCAN gave the host's atoms at the faces moments of up to 0.73 μB, though the crystal isn't a magnet. It tends to overstate metals' magnetism.", "r2SCAN": 4.14, "PBEsol": 4.58, "RPBE": 3.53, "r2SCAN+rVV10": 4.73}, {"member": "(1 1 -2 0)", "note": "From either of two starts, a single point for PBEsol's value kept under half the moments of the state that it repeats, so it may be another magnetic state's. From either of two starts, a single point for RPBE's value kept under half the moments of the state that it repeats, so it may be another magnetic state's. r²SCAN gave the host's atoms at the faces moments of up to 1.15 μB, though the crystal isn't a magnet. It tends to overstate metals' magnetism. The wider slab's relaxation reaches its held middle, whose bonds changed by up to 1.2% and whose forces reach 0.5 eV/Å. So a thicker slab may give a lower work.", "r2SCAN": 4.82, "PBEsol": 5.2, "RPBE": 4.08, "r2SCAN+rVV10": 5.42}], "agreement": {"margin": 0.03, "all methods": {"on_each_member's_sign": {"agree": 4, "disagree": 0}, "on_each_pair's_order": {"agree": 6, "disagree": 0}}, "PBEsol against r2SCAN": {"on_each_member's_sign": {"agree": 4, "disagree": 0}, "on_each_pair's_order": {"agree": 6, "disagree": 0}, "mean_difference": 0.37, "mean_absolute_difference_as_percent_of_the_mean_size": 8.2, "mean_absolute_difference_in_changes_between_members_as_percent_of_their_mean_size": 15.2}, "RPBE against r2SCAN": {"on_each_member's_sign": {"agree": 4, "disagree": 0}, "on_each_pair's_order": {"agree": 6, "disagree": 0}, "mean_difference": -0.725, "mean_absolute_difference_as_percent_of_the_mean_size": 16.2, "mean_absolute_difference_in_changes_between_members_as_percent_of_their_mean_size": 19.9}, "r2SCAN+rVV10 against r2SCAN": {"on_each_member's_sign": {"agree": 4, "disagree": 0}, "on_each_pair's_order": {"agree": 6, "disagree": 0}, "mean_difference": 0.593, "mean_absolute_difference_as_percent_of_the_mean_size": 13.2, "mean_absolute_difference_in_changes_between_members_as_percent_of_their_mean_size": 5.6}}}, {"quantity": "the rigid work of separation, in J/m²", "methods_and_checks": ["The work of separation is the energy to part the crystal at a cut, per unit area, and so is the sum of the two new faces' energies. The rigid one moves the two sides apart with no atom relaxed, and the traction is its slope with the opening. r²SCAN relaxed a member in VASP 6.6.1 (a patched build), and any other functional is a single point on its structures, strained to its own lattice but for HSE06 and r²SCAN+rVV10. The main method missed its check against published measurements, most of them taken from abstracts or at second hand: Griffith's toughness was off by 64% (1.3 MPa√m) at the median of 12 measured planes of metallic crystals, and too low in 9, as plastic flow adds to the real one, and the order was right in 60% of the pairs whose measurements differ by over 30%. The plane of lowest toughness was one that is seen to cleave most readily in 36 of 47 crystals."], "members": [{"member": "(0 0 0 1)", "r2SCAN": 6.4, "PBEsol": 6.67, "RPBE": 5.51, "r2SCAN+rVV10": 6.99}, {"member": "(1 0 -1 0)", "note": "From either of two starts, a single point for PBEsol's value kept under half the moments of the state that it repeats, so it may be another magnetic state's. From either of two starts, a single point for RPBE's value kept under half the moments of the state that it repeats, so it may be another magnetic state's. r²SCAN gave the host's atoms at the faces moments of up to 0.22 μB, though the crystal isn't a magnet. It tends to overstate metals' magnetism. ", "r2SCAN": 5.15, "PBEsol": 5.38, "RPBE": 4.39, "r2SCAN+rVV10": 5.74}, {"member": "(1 0 -1 1)", "note": "From either of two starts, a single point for PBEsol's value kept under half the moments of the state that it repeats, so it may be another magnetic state's. r²SCAN gave the host's atoms at the faces moments of up to 0.73 μB, though the crystal isn't a magnet. It tends to overstate metals' magnetism.", "r2SCAN": 4.69, "PBEsol": 5.01, "RPBE": 3.99, "r2SCAN+rVV10": 5.28}, {"member": "(1 1 -2 0)", "note": "From either of two starts, a single point for PBEsol's value kept under half the moments of the state that it repeats, so it may be another magnetic state's. From either of two starts, a single point for RPBE's value kept under half the moments of the state that it repeats, so it may be another magnetic state's. r²SCAN gave the host's atoms at the faces moments of up to 1.15 μB, though the crystal isn't a magnet. It tends to overstate metals' magnetism. The wider slab's relaxation reaches its held middle, whose bonds changed by up to 1.2% and whose forces reach 0.5 eV/Å. So a thicker slab may give a lower work.", "r2SCAN": 5.66, "PBEsol": 5.98, "RPBE": 4.9, "r2SCAN+rVV10": 6.27}], "agreement": {"margin": 0.03, "all methods": {"on_each_member's_sign": {"agree": 4, "disagree": 0}, "on_each_pair's_order": {"agree": 6, "disagree": 0}}, "PBEsol against r2SCAN": {"on_each_member's_sign": {"agree": 4, "disagree": 0}, "on_each_pair's_order": {"agree": 6, "disagree": 0}, "mean_difference": 0.285, "mean_absolute_difference_as_percent_of_the_mean_size": 5.2, "mean_absolute_difference_in_changes_between_members_as_percent_of_their_mean_size": 5.7}, "RPBE against r2SCAN": {"on_each_member's_sign": {"agree": 4, "disagree": 0}, "on_each_pair's_order": {"agree": 6, "disagree": 0}, "mean_difference": -0.778, "mean_absolute_difference_as_percent_of_the_mean_size": 14.2, "mean_absolute_difference_in_changes_between_members_as_percent_of_their_mean_size": 10.1}, "r2SCAN+rVV10 against r2SCAN": {"on_each_member's_sign": {"agree": 4, "disagree": 0}, "on_each_pair's_order": {"agree": 6, "disagree": 0}, "mean_difference": 0.595, "mean_absolute_difference_as_percent_of_the_mean_size": 10.9, "mean_absolute_difference_in_changes_between_members_as_percent_of_their_mean_size": 1.1}}}, {"quantity": "the peak of the rigid traction, in GPa", "methods_and_checks": ["The work of separation is the energy to part the crystal at a cut, per unit area, and so is the sum of the two new faces' energies. The rigid one moves the two sides apart with no atom relaxed, and the traction is its slope with the opening. r²SCAN relaxed a member in VASP 6.6.1 (a patched build), and any other functional is a single point on its structures, strained to its own lattice but for HSE06 and r²SCAN+rVV10. The main method missed its check against published measurements, most of them taken from abstracts or at second hand: Griffith's toughness was off by 64% (1.3 MPa√m) at the median of 12 measured planes of metallic crystals, and too low in 9, as plastic flow adds to the real one, and the order was right in 60% of the pairs whose measurements differ by over 30%. The plane of lowest toughness was one that is seen to cleave most readily in 36 of 47 crystals."], "members": [{"member": "(0 0 0 1)", "r2SCAN": 48.3, "PBEsol": 49.7, "RPBE": 43.4, "r2SCAN+rVV10": 49.6}, {"member": "(1 0 -1 0)", "note": "From either of two starts, a single point for PBEsol's value kept under half the moments of the state that it repeats, so it may be another magnetic state's. From either of two starts, a single point for RPBE's value kept under half the moments of the state that it repeats, so it may be another magnetic state's. r²SCAN gave the host's atoms at the faces moments of up to 0.22 μB, though the crystal isn't a magnet. It tends to overstate metals' magnetism. ", "r2SCAN": 39.2, "PBEsol": 40.9, "RPBE": 35.3, "r2SCAN+rVV10": 40.6}, {"member": "(1 0 -1 1)", "note": "From either of two starts, a single point for PBEsol's value kept under half the moments of the state that it repeats, so it may be another magnetic state's. r²SCAN gave the host's atoms at the faces moments of up to 0.73 μB, though the crystal isn't a magnet. It tends to overstate metals' magnetism.", "r2SCAN": 36.9, "PBEsol": 39.3, "RPBE": 33.5, "r2SCAN+rVV10": 38.3}, {"member": "(1 1 -2 0)", "note": "From either of two starts, a single point for PBEsol's value kept under half the moments of the state that it repeats, so it may be another magnetic state's. From either of two starts, a single point for RPBE's value kept under half the moments of the state that it repeats, so it may be another magnetic state's. r²SCAN gave the host's atoms at the faces moments of up to 1.15 μB, though the crystal isn't a magnet. It tends to overstate metals' magnetism. The wider slab's relaxation reaches its held middle, whose bonds changed by up to 1.2% and whose forces reach 0.5 eV/Å. So a thicker slab may give a lower work.", "r2SCAN": 40.7, "PBEsol": 42.3, "RPBE": 36.7, "r2SCAN+rVV10": 42.2}], "agreement": {"margin": 0.3, "all methods": {"on_each_member's_sign": {"agree": 4, "disagree": 0}, "on_each_pair's_order": {"agree": 6, "disagree": 0}}, "PBEsol against r2SCAN": {"on_each_member's_sign": {"agree": 4, "disagree": 0}, "on_each_pair's_order": {"agree": 6, "disagree": 0}, "mean_difference": 1.77, "mean_absolute_difference_as_percent_of_the_mean_size": 4.3, "mean_absolute_difference_in_changes_between_members_as_percent_of_their_mean_size": 8.7}, "RPBE against r2SCAN": {"on_each_member's_sign": {"agree": 4, "disagree": 0}, "on_each_pair's_order": {"agree": 6, "disagree": 0}, "mean_difference": -4.05, "mean_absolute_difference_as_percent_of_the_mean_size": 9.8, "mean_absolute_difference_in_changes_between_members_as_percent_of_their_mean_size": 12.9}, "r2SCAN+rVV10 against r2SCAN": {"on_each_member's_sign": {"agree": 4, "disagree": 0}, "on_each_pair's_order": {"agree": 6, "disagree": 0}, "mean_difference": 1.4, "mean_absolute_difference_as_percent_of_the_mean_size": 3.4, "mean_absolute_difference_in_changes_between_members_as_percent_of_their_mean_size": 1.7}}}, {"quantity": "Griffith's toughness at its least, in MPa√m", "methods_and_checks": ["The work of separation is the energy to part the crystal at a cut, per unit area, and so is the sum of the two new faces' energies. The rigid one moves the two sides apart with no atom relaxed, and the traction is its slope with the opening. r²SCAN relaxed a member in VASP 6.6.1 (a patched build), and any other functional is a single point on its structures, strained to its own lattice but for HSE06 and r²SCAN+rVV10. The main method missed its check against published measurements, most of them taken from abstracts or at second hand: Griffith's toughness was off by 64% (1.3 MPa√m) at the median of 12 measured planes of metallic crystals, and too low in 9, as plastic flow adds to the real one, and the order was right in 60% of the pairs whose measurements differ by over 30%. The plane of lowest toughness was one that is seen to cleave most readily in 36 of 47 crystals."], "members": [{"member": "(0 0 0 1)", "r2SCAN": 1.48}, {"member": "(1 0 -1 0)", "note": "From either of two starts, a single point for PBEsol's value kept under half the moments of the state that it repeats, so it may be another magnetic state's. From either of two starts, a single point for RPBE's value kept under half the moments of the state that it repeats, so it may be another magnetic state's. r²SCAN gave the host's atoms at the faces moments of up to 0.22 μB, though the crystal isn't a magnet. It tends to overstate metals' magnetism. ", "r2SCAN": 1.15}, {"member": "(1 0 -1 1)", "note": "From either of two starts, a single point for PBEsol's value kept under half the moments of the state that it repeats, so it may be another magnetic state's. r²SCAN gave the host's atoms at the faces moments of up to 0.73 μB, though the crystal isn't a magnet. It tends to overstate metals' magnetism.", "r2SCAN": 1.27}, {"member": "(1 1 -2 0)", "note": "From either of two starts, a single point for PBEsol's value kept under half the moments of the state that it repeats, so it may be another magnetic state's. From either of two starts, a single point for RPBE's value kept under half the moments of the state that it repeats, so it may be another magnetic state's. r²SCAN gave the host's atoms at the faces moments of up to 1.15 μB, though the crystal isn't a magnet. It tends to overstate metals' magnetism. The wider slab's relaxation reaches its held middle, whose bonds changed by up to 1.2% and whose forces reach 0.5 eV/Å. So a thicker slab may give a lower work.", "r2SCAN": 1.25}]}]}